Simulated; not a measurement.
{"formula": "Ti6WRu5", "space_group": "Immm", "property": "optical response and colour of a metal", "method": {"name": "r²SCAN", "program": "dft", "known_error": "In our tests on 21 metals, its reflectance near 633 nm missed the measured one by 4 percentage points in the median, but by 19 to 28 in copper, TiN and AuAl₂, and in an earlier test by 38 in VN."}, "notes": ["The spectrum is that of independent particles, without local fields or spin–orbit coupling. The free electrons' damping isn't calculated, but taken as 0.1 eV. The transitions between bands are smeared by 0.1 eV, and their lifetimes, which would smooth peaks and dips, are left out.", "A reflectance is a flat surface's at normal incidence, and the colour is that of its mirror reflection in daylight. They and ε are means over polarisations. The film is free-standing and has that mean ε, and the sunlight is AM1.5G. The sphere is far smaller than the wavelength, and a value for a range is a mean over photon energy.", "The lowest plasmon is taken as the first energy at which ε₁ rises through zero with an ε₂ under 2, or under 5 if that zero is sharp. The strongest peak of energy loss can lie far higher. Over 8 eV ε₁ often grazes zero, so the plasmon can be many eV wide, and another zero could have counted. Its energy hasn't been tested against measurement."], "values": {"unscreened_plasma_energy_of_free_electrons_eV": 4.98, "least_unscreened_plasma_energy_over_polarisations_eV": 4.87, "polarisation_of_plasmon_and_onset": "none, as they are those of the mean ε", "lowest_plasmon_eV": 11.2, "interband_onset_eV": null, "reflectance_percent": {"450 nm": 60, "550 nm": 63, "633 nm": 61, "650 nm": 61}, "permittivity_at_633_nm": {"ε1": 18, "ε2": 43}, "interband_ε2": {"0.5 eV": 37, "0.75 eV": 21, "1 eV": 12, "1.25 eV": 13, "1.5 eV": 24, "2 eV": 43, "3 eV": 25, "5 eV": 15}, "colour_CIELAB": {"L*": 83, "a*": -1, "b*": 2, "C*": 2}, "sunlight_absorbed_by_an_opaque_piece_percent": 41, "daylight_through_a_10_nm_film_percent": 10, "width_of_hyperbolic_range_eV": 0.0, "absorption_of_a_small_sphere_in_water_um2_per_um3": {"400 to 700 nm": 7.8, "700 to 1350 nm": 3.9}, "mean_interband_ε2_from_800_to_2500_nm": 19}, "structure": {"cell": {"a": 4.359, "b": 6.159, "c": 13.073}, "sites": [["Ti", "4g", 0, 0.2514, 0], ["Ti", "8l", 0, 0.2498, 0.3329], ["W", "2b", 0, 0.5, 0.5], ["Ru", "2c", 0.5, 0.5, 0], ["Ru", "4i", 0, 0, 0.1681], ["Ru", "4j", 0.5, 0, 0.3331]], "relaxed_in": "r²SCAN", "starting_structure": "a calculated one from the Alexandria database"}, "ground_state": {"method": "r²SCAN", "program": "dft", "energy_above_hull_meV_per_atom": 39, "magnetic_order": "none"}, "notes_on_the_results": {"notes": ["The free electrons' plasma energy is 4.98 eV (4.9 along a, 5.2 along b and 4.9 along c). The mean ε₁ first rises through zero at 1.04 eV, but with an ε₂ of 13 that is too damped to count as a plasmon. The lowest zero that is sharp, or has little loss, is the plasmon at 11.20 eV.", "Up to 8 eV, the mean ε₂ of the transitions between bands has a local peak of 44 at 2.1 eV. It is already over 1 at 0.3 eV, the lowest energy that is looked at, so no onset is given. A clear window, in which it stays under 1 just above the plasmon, is looked for only where the plasmon lies under 5 eV.", "Between 0.5 and 5 eV, a small sphere of it in water absorbs with its most prominent peak at 1.04 eV, where its cross-section for each volume is 7.9 μm² per μm³ and ε is −0.84 + 13i for the polarisation that absorbs most. By 5 eV that cross-section has risen further, to 32. The sphere's plasmon needs ε₁ near −3.5 and a small ε₂.", "From 2.31 eV to 2.79 eV, ε₁ is negative for one polarisation and positive for another, and that is the widest of several such stretches. But to count as hyperbolic it has to be larger in size than ε₂ in both, and no such range is 0.05 eV wide. Within that stretch it comes nearest at 2.40 eV, where ε is −2.3 + 37i along a, 2.0 + 35i along b and 0.83 + 33i along c."]}, "run_times": {"this_property": ["r²SCAN single point with independent-particle optics (12 atoms, 320 k-points, 160-point k-mesh for the optics, 198 bands, k·p interpolation between the k-points): 3.2 min on 4 vCPUs (AMD EPYC)."]}}